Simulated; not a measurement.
{"formula": "C5H6O6U", "space_group": "P2_1/c", "property": "one free layer's structure and bands, and the energy to peel it off the crystal", "method": {"name": "r²SCAN+rVV10, with HSE06 for the gap that is marked so", "program": "dft", "known_error": "In our tests its exfoliation energies lay within the wide scatter of measurements for three crystals and 35% under the one measurement for a fourth, the gaps of 11 monolayers were on average a fifth narrower than tunnelling spectra give on a substrate (which itself narrows them), and the ionisation energies of three dichalcogenides were within 0.15 eV of the usual values on a substrate, so that with the narrow gaps their affinities came out 0.4 to 0.6 eV too large, while wide-gap BN's ionisation energy was 1.5 eV too small. Those tests were all without HSE06."}, "notes": ["X lies along the layer's a, and Y along its b.", "The layer's other figures leave out spin–orbit coupling.", "The shortest contact between the crystal's layers is H–O.", "The layer was relaxed with about 14 Å of vacuum between its images, keeping its symmetry, and wasn't tested for distortions or unstable vibrations. Its cell is converged to about 0.3% by its stress, with any steps made between relaxations in fixed cells.", "The space group and the ground state are the bulk crystal's, as are the sizes of the errors in the later notes, though their warnings about the method hold for the layer too.", "The remaining notes are on the crystal's structure and ground state.", "Where empty 5f levels set the gap, that in r²SCAN+rVV10 can be far narrower than a hybrid functional's, and we haven't tested it against measurement.", "With spin–orbit coupling a gap in r²SCAN+rVV10 is usually too narrow, so it needn't be nearer the real one than the gap without."], "caution": "Some of these results are doubtful; see the notes after them.", "values": {"exfoliation_energy_meV_per_Å2": 14.5, "exfoliation_energy_meV_per_atom": 34, "layer_band_gap_eV": 3.03, "layer_gap_is_direct": null, "layer_least_direct_gap_eV": 3.03, "layer_least_direct_gap_at": "X", "layer_band_gap_hse06_eV": 4.86, "layer_band_gap_with_spin_orbit_eV": 2.63, "layer_ionisation_energy_eV": 7.76, "layer_electron_affinity_eV": 4.72, "layer_magnetic_order": "none", "layer_thickness_between_outermost_nuclei_Å": 4.01, "layer_strain_when_freed_percent": {"least": -0.3, "greatest": 1.5}, "layer_spacing_in_the_crystal_Å": 4.45, "shortest_contact_between_layers_Å": 2.28}, "structure": {"free_layer": {"layer_group_in_its_standard_setting": "p2_1/b11", "cell": {"a": 9.306, "b": 18.373, "gamma": 90.0}, "columns": ["element", "x", "y", "height_Å"], "atoms": [["U", 0.2201, 0.9811, -0.266], ["U", 0.2799, 0.4811, -0.266], ["U", 0.7201, 0.5189, 0.266], ["U", 0.7799, 0.0189, 0.266], ["H", 0.1214, 0.1728, -1.82], ["H", 0.3786, 0.6728, -1.82], ["H", 0.1002, 0.3019, -1.547], ["H", 0.3998, 0.8019, -1.547], ["H", 0.5772, 0.7689, -1.533], ["H", 0.9228, 0.2689, -1.533], ["H", 0.6013, 0.1976, -0.959], ["H", 0.8987, 0.6976, -0.959], ["H", 0.0846, 0.7197, -0.954], ["H", 0.4154, 0.2197, -0.954], ["H", 0.1772, 0.1911, -0.203], ["H", 0.3228, 0.6911, -0.203], ["H", 0.6772, 0.3089, 0.203], ["H", 0.8228, 0.8089, 0.203], ["H", 0.5846, 0.7803, 0.954], ["H", 0.9154, 0.2803, 0.954], ["H", 0.1013, 0.3024, 0.959], ["H", 0.3987, 0.8024, 0.959], ["H", 0.0772, 0.7311, 1.533], ["H", 0.4228, 0.2311, 1.533], ["H", 0.6002, 0.1981, 1.547], ["H", 0.8998, 0.6981, 1.547], ["H", 0.6214, 0.3272, 1.82], ["H", 0.8786, 0.8272, 1.82], ["C", 0.0237, 0.2694, -0.974], ["C", 0.4763, 0.7694, -0.974], ["C", 0.0827, 0.1927, -0.853], ["C", 0.4173, 0.6927, -0.853], ["C", 0.5013, 0.1939, -0.387], ["C", 0.9987, 0.6939, -0.387], ["C", 0.5199, 0.6361, -0.359], ["C", 0.9801, 0.1361, -0.359], ["C", 0.0302, 0.6142, -0.203], ["C", 0.4698, 0.1142, -0.203], ["C", 0.5302, 0.8858, 0.203], ["C", 0.9698, 0.3858, 0.203], ["C", 0.0199, 0.8639, 0.359], ["C", 0.4801, 0.3639, 0.359], ["C", 0.0013, 0.3061, 0.387], ["C", 0.4987, 0.8061, 0.387], ["C", 0.5827, 0.3073, 0.853], ["C", 0.9173, 0.8073, 0.853], ["C", 0.5237, 0.2306, 0.974], ["C", 0.9762, 0.7306, 0.974], ["O", 0.1933, 0.9714, -2.003], ["O", 0.3067, 0.4714, -2.003], ["O", 0.7433, 0.5098, -1.477], ["O", 0.7567, 0.0098, -1.477], ["O", 0.1472, 0.5882, -0.617], ["O", 0.3528, 0.0882, -0.617], ["O", 0.0631, 0.4237, -0.398], ["O", 0.4369, 0.9237, -0.398], ["O", 0.0276, 0.071, -0.173], ["O", 0.4724, 0.5709, -0.173], ["O", 0.6502, 0.6483, -0.149], ["O", 0.8498, 0.1483, -0.149], ["O", 0.1502, 0.8517, 0.149], ["O", 0.3498, 0.3517, 0.149], ["O", 0.5276, 0.429, 0.173], ["O", 0.9724, 0.9291, 0.173], ["O", 0.5631, 0.0763, 0.398], ["O", 0.9369, 0.5763, 0.398], ["O", 0.6472, 0.9118, 0.617], ["O", 0.8528, 0.4118, 0.617], ["O", 0.2433, 0.9902, 1.477], ["O", 0.2567, 0.4902, 1.477], ["O", 0.6933, 0.5286, 2.003], ["O", 0.8067, 0.0286, 2.003]], "relaxed_in": "r²SCAN+rVV10"}, "bulk_crystal": {"cell": {"a": 5.912, "b": 9.172, "c": 13.87, "beta": 88.69}, "sites": [["U", "4e", 0.0822, 0.219, 0.0047], ["H", "4e", 0.1413, 0.6312, 0.7588], ["H", "4e", 0.2522, 0.1052, 0.7459], ["H", "4e", 0.2813, 0.5839, 0.2717], ["H", "4e", 0.3656, 0.0899, 0.3294], ["H", "4e", 0.3872, 0.6742, 0.6948], ["H", "4e", 0.42, 0.5869, 0.8721], ["C", "4e", 0.1834, 0.5315, 0.128], ["C", "4e", 0.2315, 0.0191, 0.1517], ["C", "4e", 0.298, 0.5832, 0.7296], ["C", "4e", 0.3128, 0.4996, 0.2175], ["C", "4e", 0.4354, 0.5162, 0.8093], ["O", "4e", 0.0671, 0.6464, 0.1225], ["O", "4e", 0.1128, 0.5293, 0.5813], ["O", "4e", 0.1678, 0.7404, 0.4241], ["O", "4e", 0.1992, 0.0591, 0.5591], ["O", "4e", 0.281, 0.1518, 0.1518], ["O", "4e", 0.3331, 0.1898, 0.9345]], "relaxed_in": "r²SCAN+rVV10", "starting_structure": "a measured one from the Crystallography Open Database"}}, "ground_state": {"method": "r²SCAN+rVV10", "program": "dft", "energy_above_hull_meV_per_atom": 128, "magnetic_order": "none"}, "notes_on_the_results": {"notes": ["The layer's gap comes out indirect, with its valence top at X and its conduction bottom at Γ, but by under 0.1 eV, too little for the method to settle.", "In HSE06, by the DFT code, at the same positions and without spin–orbit coupling, the layer's gap is 4.86 eV, direct or nearly so. Spin–orbit coupling, which is left out, may narrow this gap, as it does those of UO₃'s forms by 0.4 to 1.0 eV (Wei et al., 2025). Without it, HSE06's gaps for four of those are 0.3 to 1.3 eV wider than the measured ones. A uranyl group also absorbs light from about 2.5 eV (Skrodzki et al., 2018, Sci. Rep. 8, 11629), by an excitation within the group, which a band gap leaves out. The crystal's gap in HSE06 is 4.66 eV.", "In the DFT code's r²SCAN+rVV10, the layer's gap is 2.63 eV with spin–orbit coupling and 3.03 eV without. The edges weren't searched for, so the gap with it may be narrower.", "The remaining notes are on the crystal's structure and ground state.", "The ground state's band edges weren't searched for again with spin–orbit coupling, so its gap with that may be too wide."]}, "run_times": {"this_property": ["r²SCAN+rVV10 single point, 12 runs (72 atoms): from 14 s (36 k-points) to 57 s (6 k-points, cell with vacuum) on 16 vCPUs, summing to 6.4 min.", "r²SCAN+rVV10 relaxation in a fixed cell, 7 runs (72 atoms): from 34 s (36 k-points, 8 steps) to 3.1 min (6 k-points, cell with vacuum, 11 steps) on 16 vCPUs, summing to 12 min.", "r²SCAN+rVV10 single point with band energies, 4 runs (72 atoms, cell with vacuum): from 45 s (4 k-points, bands at 26 k-points) to 2.3 min (6 k-points, bands at 41 k-points) on 16 vCPUs, summing to 6.0 min.", "HSE06 single point with band energies, 2 runs (72 atoms, bands at 1 k-point): 4.4 min (18 k-points) and 24 min (2 k-points, cell with vacuum) on 32 vCPUs.", "r²SCAN+rVV10+SOC single point with band energies (72 atoms, 4 k-points, bands at 10 k-points, cell with vacuum): 2.8 min on 16 vCPUs (Intel Xeon).", "Together these used 23 vCPU-hours."]}}